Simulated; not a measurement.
{"formula": "Cu2BeSiTe4", "space_group": "I-42m", "property": "point defect", "of": {"defect": "Cu on Be's site"}, "method": {"name": "r²SCAN+rVV10 supercell at one k-point, searched from several starting structures in PBEsol, corrected for its size, and set against HSE06's band edges", "program": "VASP 6.6.1, with our DFT code for the band edges and the permittivity, and pydefect 0.10.1 for the correction", "known_error": "This sort of defect wasn't checked systematically, but donors' levels deeper than 0.1 eV were 0.4 eV from measured ones on average, and anion vacancies' 0.6 eV; formation energies were 0.5 eV off for Schottky and Frenkel pairs, nearly all in halides, and a like calculation of neutral oxygen vacancies was 0.8 eV off."}, "notes": ["Charges from +1 to −3 were calculated, in a supercell of 48 atoms whose images lie 10.9 Å apart. There, at one mean-value k-point, away from Γ, VASP relaxed 14 defect structures with PBEsol, and then, with r²SCAN+rVV10, the best at each charge that the defect held. A relaxation stops, often at its first step in the second functional, once it is predicted to gain under 4 meV more in the first or 8 meV in the second, and that gain is counted. One that runs out of steps may have up to 50 meV left. The size correction (after Kumagai and Oba) uses a static permittivity of 11.9 to 12.0 by axis.", "Where Cu has a partly filled d or f shell, its levels are less sure, since r²SCAN misplaces such a shell.", "Only the nearest neighbours are listed, so longer bonds may be left out.", "The remaining notes are on the crystal's structure and ground state.", "The ground state's two gaps alone don't show whether spin–orbit coupling has inverted the bands.", "r²SCAN+rVV10 puts Cu's and Ag's filled d levels too high, so such a compound's gap is typically 0.6 to 1.1 eV too narrow, and can close.", "With spin–orbit coupling a gap in r²SCAN+rVV10 is usually too narrow, unless the bands are inverted, so it needn't be nearer the real one than the gap without."], "caution": "Some of these results are doubtful; see the notes after them.", "values": {"host_band_gap_eV": 0.82, "stable_charges": [0, -1], "transition_levels": [{"charges": "0/-1", "above_valence_band_eV": 0.04, "below_conduction_band_eV": 0.78, "kind": "shallow acceptor"}], "formation_energy_with_fermi_level_at_valence_band_top_eV": {"0": 0.09, "-1": 0.12}, "formation_energy_with_fermi_level_in_mid_gap_eV": -0.29, "growth_for_these_energies": {"favours_the_defect": "most", "chemical_potentials_from_elements_at_0_K_eV": {"Cu": -0.1, "Be": -0.78}, "in_equilibrium_with": ["the phases into which the crystal would decompose, in its place", "solid BeTe from the Materials Project", "solid Cu₄Si from our own calculations", "solid Si₂Te₃ from our own calculations", "solid Cu₃SiTe₄ from Alexandria"]}}, "structure": {"cell": {"a": 5.786, "c": 11.838}, "sites": [["Cu", "4d", 0, 0.5, 0.25], ["Be", "2a", 0, 0, 0], ["Si", "2b", 0, 0, 0.5], ["Te", "8i", 0.244, 0.244, 0.1245]], "relaxed_in": "r²SCAN+rVV10", "starting_structure": "a calculated one, made by putting other elements into a structure from the Materials Project or the Crystallography Open Database and relaxing it with the learned potential PET-OMat"}, "ground_state": {"method": "r²SCAN+rVV10", "program": "our DFT code", "energy_above_hull_meV_per_atom": 33, "magnetic_order": "none"}, "notes_on_the_results": {"notes": ["Aligned by the mean electrostatic potential, HSE06's valence-band top lies 0.42 eV below r²SCAN+rVV10's, and its conduction-band bottom 0.08 eV above r²SCAN+rVV10's, whose gap is 0.31 eV with the supercell's settings. These values leave out spin–orbit coupling, which narrows the ground state's gap by 0.16 eV. Unless it is said below, a deep level stays put while those edges move, so its depth changes by that edge's shift.", "The level (0/−1) is shallow: no deeper state of its hole was found by a search that began in PBEsol, and a hydrogen-like model with a calculated band mass of 0.37 free-electron masses binds it by roughly 0.035 eV.", "At a charge of −1, it has 4 Te at 2.55 Å, where Be had 4 Te at 2.48 Å.", "These energies put the crystal 33 meV per atom above its competing phases of other formulas, so it is taken as level with them, which narrows the chemical potentials' range or fixes them.", "With the Fermi level at the valence-band top, the formation energy is 0.66 eV at a charge of +1 and 3.05 eV at −3. By these runs those charges are never stable, and in a larger cell the defect may not keep them.", "With the Fermi level less than 0.70 eV below the conduction-band bottom its energy is below zero, so it would form until it had pushed the Fermi level back."]}, "run_times": {"this_property": ["Our DFT code, r²SCAN single point, 2 runs (8 atoms): 6 s (75 k-points) and 17 s (200 k-points) on 4 vCPUs.", "Our DFT code, r²SCAN single point with band energies, 3 runs (8 atoms): from 8 s (5×5×5 k-mesh, bands at 4 k-points) to 18 s (147 k-points, bands at 71 k-points) on 4 vCPUs, summing to 35 s.", "Our DFT code, HSE06 single point with band energies (8 atoms, 75 k-points, bands at 3 k-points): 89 s on 16 vCPUs (AMD EPYC).", "Our DFT code, HSE06 single point (8 atoms, 75 k-points): 22 s on 16 vCPUs (AMD EPYC).", "Our DFT code, r²SCAN DFPT Γ-point phonons, permittivity and Born charges with their ground state (8 atoms, 200 k-points, further k-points of its own for the field's response): 2.7 min on 4 vCPUs (AMD EPYC 9R45).", "pydefect, finite-size charge corrections, 16 runs: 1 to 3 s each on 4 vCPUs (AMD EPYC), summing to 33 s.", "Its runs, timed or not, include those on the perfect crystal, and any on an element, but not those behind its hull of competing phases."]}}